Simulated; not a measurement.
{"formula": "WMoS4", "space_group": "Amm2", "property": "point defect", "of": {"defect": "interstitial H"}, "method": {"name": "DD-RSH-CAM supercell at one k-point, with the atoms held where r²SCAN+rVV10 left them after a search in PBEsol, and corrected for its size", "program": "VASP 6.6.1, with our DFT code for the band gap and the permittivities, and pydefect 0.10.1 for the correction", "known_error": "Hydrogen's levels were 0.13 eV from measured ones on average in eight semiconductors."}, "notes": ["Charges from +1 to −1 were calculated, in a supercell of 54 atoms whose images lie 9.5 Å apart. There, at one mean-value k-point, away from Γ, VASP relaxed 15 defect structures with PBEsol, and then, with r²SCAN+rVV10, the best at each charge that the defect held. A relaxation stops, often at its first step in the second functional, once it is predicted to gain under 4 meV more in the first or 8 meV in the second, and that gain is counted. One that runs out of steps may have up to 50 meV left. The size correction (after Kumagai and Oba) uses a static permittivity of 5.3 to 14.0 by axis.", "Only its likeliest places were calculated, so a lower one may have been missed. Only the nearest neighbours are listed, so longer bonds may be left out.", "The remaining notes are on the crystal's structure and ground state.", "The gap in r²SCAN+rVV10 is typically 20 to 30% too narrow, by our tests."], "caution": "The crystal's structure or ground state is in some doubt; see the notes after the results.", "structure": {"cell": {"a": 3.179, "b": 12.642, "c": 5.488}, "sites": [["W", "2a", 0, 0, 0], ["Mo", "2b", 0.5, 0, 0.4978], ["S", "4d", 0, 0.1233, 0.3319], ["S", "4e", 0.5, 0.1231, 0.8329]], "relaxed_in": "r²SCAN+rVV10", "starting_structure": "a calculated one from the Open Quantum Materials Database"}, "values": {"host_band_gap_eV": 1.58, "stable_charges": [1, 0, -1], "transition_levels": [{"charges": "+1/0", "above_valence_band_eV": 0.87, "below_conduction_band_eV": 0.71}, {"charges": "0/-1", "above_valence_band_eV": 1.33, "below_conduction_band_eV": 0.25}]}, "ground_state": {"method": "r²SCAN+rVV10", "program": "our DFT code", "energy_above_hull_meV_per_atom": 3, "magnetic_order": "none"}, "notes_on_the_results": {"notes": ["VASP then ran DD-RSH-CAM on four of the defect's structures and on the perfect cell, with the atoms held. Those are the states that were stable in r²SCAN or might become so, and the hybrid hasn't tested any other charge. The valence-band top is the perfect cell's highest level, moved by r²SCAN's step from its k-point to the true top, and the gap of 1.6 eV is DD-RSH-CAM's by our DFT code. These values leave out spin–orbit coupling, which narrows the ground state's gap by 0.04 eV. DD-RSH-CAM's share of exact exchange falls from 100% at short range to 9% at long range, which is the inverse of the crystal's electronic permittivity, and is half way between at 0.3 Å. Where a band edge is made of d levels whose shell isn't full, DD-RSH-CAM's gap can be far too wide: by 1 to 3 eV in the monoxides from MnO to NiO (Liu et al., 2020, J. Phys.: Condens. Matter 32, 015502). In our tests it is 0.7 eV too wide in TiO₂, whose shell is empty, and in LiCoO₂, whose cobalt has no moment, it is 6.5 eV where HSE06 gives 4.2.", "As the Fermi level rises through the gap, the defect's charge goes from +1 to 0, then −1. (+1/0) lies 0.87 eV above the valence-band top and 0.71 eV below the conduction-band bottom. (0/−1) lies 1.33 eV above the valence-band top and 0.25 eV below the conduction-band bottom.", "Counting from the valence-band top, the study from r²SCAN+rVV10's energies, in HSE06's gap of 1.5 eV, has (+1/0) at 0.96 eV; (0/−1) at 1.22 eV. That puts (+1/0) 0.57 eV and (0/−1) 0.31 eV below HSE06's conduction-band bottom.", "At a charge of +1, it has 2 Mo at 1.85 Å and 1 W at 1.87 Å. At a charge of 0, with one unpaired electron and 68% of the atoms' spin on one Mo, it has 1 S at 1.40 Å. At a charge of −1, it has 1 S at 1.42 Å.", "The remaining notes are on the crystal's structure and ground state.", "The crystal's relaxation moved far from the starting structure."]}, "run_times": {"this_property": ["Our DFT code, r²SCAN DFPT permittivity and Born charges with their ground state (6 atoms, 168 k-points, further k-points of its own for the field's response): 8 s on 16 vCPUs (AMD EPYC).", "Our DFT code, RPA@r²SCAN dielectric matrix at one q-point with its ground state (6 atoms, 9 k-points, 990 empty bands, 150 eV screening cutoff): 16 s on 16 vCPUs (AMD EPYC).", "Our DFT code, DD-RSH-CAM single point (6 atoms, 150 k-points): 42 s on 16 vCPUs (AMD EPYC).", "Our DFT code, DD-RSH-CAM's screened stand-in single point with band energies (6 atoms, 150 k-points, bands at 4 k-points): 67 s on 16 vCPUs (AMD EPYC).", "Our DFT code, r²SCAN single point, 2 runs (6 atoms): 4 s (105 k-points) and 7 s (324 k-points) on 4 vCPUs (AMD EPYC).", "Our DFT code, r²SCAN single point with band energies, 4 runs (6 atoms): from 5 s (105 k-points, bands at 39 k-points) to 9 s (243 k-points, bands at 4 k-points) on 4 vCPUs (AMD EPYC), summing to 31 s.", "Our DFT code, HSE06 single point with band energies (6 atoms, 150 k-points, bands at 4 k-points): 50 s on 16 vCPUs (AMD EPYC).", "Our DFT code, r²SCAN DFPT Γ-point phonons, permittivity and Born charges with their ground state (6 atoms, 168 k-points, further k-points of its own for the field's response): 18 s on 16 vCPUs (AMD EPYC).", "pydefect, finite-size charge corrections, 24 runs: 2 to 5 s each on 4 vCPUs, summing to 66 s.", "Its runs, timed or not, include those on the perfect crystal, and the semilocal search for the defect's structures."]}}